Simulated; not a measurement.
{"material": "amorphous SiO₂/largely crystalline HfO₂ with an oxide layer of 50% Be and 50% Y", "family": "dipole layers between amorphous silica and largely crystalline hafnia", "design": {"dopant": "Be", "codopant": "Y", "share": 50}, "added_cations_1e14_per_cm2": {"Be": 3.63, "Y": 3.63}, "method": "Learned potentials made this structure. NEP89 quenched the two films, and PET-MAD relaxed them, and then, with every mass set to 25 u, melted the middle of the stack at 5000 K, held it at 3200 K for 4.5 ps, cooled it to 1400 K in 9 ps and then to 100 K, and relaxed it. r²SCAN at 500 eV (PAW, Γ point, dipole correction) then relaxed it for up to 12 steps, towards 0.12 eV/Å. Atoms tagged 0 stayed where the potentials put them, and those tagged 2 moved as one body. The undoped stacks' and crystalline oxides' values were calculated beforehand in the DFT code, with the same PAW files. A threshold shift is the vacuum step of a blank, which is the same stack with a layer of HfO₂, less this stack's.", "check_against_measurements": "This method missed its check: for six elements, differences between mean shifts were 0.32 V off, where 0.25 was allowed and predicting no change gives 0.44. That supports a large change's direction, and not its size. The other quantities are unchecked. No measured shift was compared for Be. Measured with Y alone, in other stacks: −0.14 V for 0.1 nm of its oxide, and −0.22 V for 0.7 nm (Zheng et al., IEEE Transactions on Electron Devices, 2022).", "limits": "There is no silicon channel, gate metal or fixed charge, and the layer was put at the interface by hand. The potentials have no explicit long-range electrostatics. PET-MAD's energies favour large dipoles more than r²SCAN's do, so it probably exaggerates differences between layers. The slab's free faces can set its gap. The melt's height is fixed by an assumed volume for each oxide, which the added thickness mostly repeats.", "note": "This is one small glass. Its step scatters from glass to glass by 0.6 to 1.2 V, depending on the layer, so only the mean of many is a prediction. A state's shares are as the DFT code divides it among the atoms, and another division would give other shares.", "zero_of_the_shifts": "The blank only adds HfO₂ to HfO₂, which should shift nothing, yet its vacuum step lies 0.26 ± 0.05 V from that of the stack with no layer, for an unknown cause. So the zero of these shifts is unsure by about that much, and those from the blank were mostly more negative than the measured ones. This layer's mean shift is negative from the blank and positive from the stack with no layer, so the calculation doesn't show which way it moves a threshold.", "threshold_shift_of_all_cells_V": {"mean": -0.148, "standard_error": 0.07, "cells": 128, "mean_from_the_stack_with_no_layer": 0.117}, "r2SCAN": {"vacuum_step_hafnia_less_silica_eV": -2.504, "slab_gap_eV": 3.097, "highest_filled_state_shares": {"O": 0.94, "Si": 0.05, "Hf": 0.0, "Y": 0.0, "Be": 0.01}, "lowest_empty_state_shares": {"O": 0.39, "Si": 0.0, "Hf": 0.6, "Y": 0.0, "Be": 0.0}, "threshold_shift_V": 1.214, "largest_force_left_eV_per_angstrom": 0.051, "dopants": {"Be": {"effective_coordination_number": 3.2, "oxygen_bond_angstrom": 1.555, "share_of_its_oxygens_on_Si": 0.42, "share_of_its_oxygens_on_Hf": 0.58}, "Y": {"effective_coordination_number": 5.71, "oxygen_bond_angstrom": 2.288, "share_of_its_oxygens_on_Si": 0.45, "share_of_its_oxygens_on_Hf": 0.65}}, "Si_O_Si_bridges": 41, "oxygens_on_one_Si": 14, "O_O_bonds": 0}, "structure_from_the_learned_potentials": {"cell_angstrom": [10.5, 10.5, 28.0], "elements": "O Si O Si O O O Si Si Si Si O O O O O O O Si O O O O O O O O Si Si O O O Si Si Si Si O O O O O Si O Si Si O O Si O O O Si Si Si O O Si O O O O O O O O O O Si Si O O Si O O O Hf Hf O O O O Hf Hf O O Hf O O O Hf Hf O Hf O O O O O O Hf Hf Hf O Hf Hf O O O O O O O O O Hf Hf Hf O O O O Hf Hf O O O Hf O O Hf O Hf Hf O Hf O O O O Hf O O O O O O Y Be Y O O Be O Y O Be Be Y O O O O", "tags": "000111001000100001110011001000101100001100001110000111111100111110111110122111221122221221111121112222111211111111122221222222111121212122122222111111111111111111", "positions_angstrom": [[5.39, 8.342, 5.642], [2.246, 3.444, 5.726], [2.34, 6.485, 7.71], [3.589, 9.196, 10.693], [9.017, 5.433, 10.311], [3.714, 0.184, 14.555], [1.194, 2.421, 5.008], [0.856, 8.887, 6.224], [7.753, 4.516, 9.888], [4.861, 2.137, 6.34], [2.404, 6.354, 6.081], [0.125, 1.775, 7.333], [9.235, 9.369, 10.641], [1.341, 10.381, 5.786], [5.27, 7.155, 7.957], [6.27, 3.005, 6.352], [5.158, 4.375, 8.2], [3.418, 3.119, 10.004], [2.598, 1.811, 10.559], [7.298, 6.883, 15.181], [3.773, 2.955, 5.433], [7.704, 4.504, 8.236], [7.717, 9.768, 12.945], [7.806, 5.271, 13.136], [3.962, 6.274, 5.712], [1.108, 8.76, 7.822], [2.462, 8.241, 9.931], [6.443, 4.4, 7.205], [5.823, 9.786, 6.255], [7.312, 9.922, 5.666], [7.399, 0.457, 9.987], [1.628, 7.661, 5.486], [8.255, 5.652, 14.59], [7.164, 1.866, 10.728], [0.986, 2.712, 8.313], [5.941, 8.342, 8.813], [6.418, 5.698, 6.213], [5.719, 9.681, 7.884], [3.299, 0.333, 10.597], [7.661, 7.484, 11.772], [4.353, 1.982, 7.891], [0.433, 1.247, 5.83], [5.031, 0.62, 5.782], [8.786, 10.09, 6.219], [8.612, 8.69, 12.058], [5.022, 8.704, 10.112], [3.653, 8.941, 12.304], [1.553, 7.498, 8.723], [9.752, 8.802, 5.956], [9.444, 0.815, 5.367], [1.853, 4.984, 5.39], [1.252, 3.729, 12.49], [0.029, 5.143, 9.976], [3.413, 9.208, 13.913], [9.914, 8.385, 13.028], [2.147, 4.817, 13.354], [7.531, 0.726, 13.6], [5.791, 2.426, 10.091], [0.121, 3.906, 8.96], [8.699, 10.322, 7.834], [7.516, 8.346, 9.077], [6.592, 5.19, 10.728], [9.904, 5.943, 14.709], [0.494, 6.601, 9.472], [1.405, 1.684, 9.48], [2.088, 3.343, 7.324], [0.86, 4.833, 11.326], [8.298, 9.773, 9.35], [4.72, 3.046, 9.063], [8.231, 3.0, 10.33], [7.156, 1.711, 12.357], [5.295, 6.881, 6.355], [1.493, 4.187, 15.746], [7.716, 0.489, 22.988], [7.388, 9.239, 21.175], [4.664, 5.508, 18.86], [4.578, 1.784, 15.371], [0.771, 0.512, 19.245], [10.157, 0.494, 22.937], [4.859, 9.245, 20.978], [0.95, 0.874, 15.58], [1.914, 3.982, 17.791], [1.026, 3.988, 21.463], [2.465, 3.987, 22.99], [4.906, 7.493, 22.937], [8.862, 5.739, 22.563], [8.675, 3.977, 19.041], [7.716, 3.988, 22.992], [2.139, 2.238, 21.176], [9.678, 2.208, 18.943], [5.634, 7.423, 16.037], [3.951, 3.398, 14.659], [7.295, 4.032, 17.45], [6.015, 0.5, 19.248], [2.466, 0.488, 22.989], [8.898, 0.905, 14.516], [6.168, 9.044, 17.16], [1.576, 6.841, 15.554], [7.388, 2.24, 21.176], [3.61, 5.738, 22.564], [3.611, 9.237, 22.563], [6.276, 3.99, 21.465], [5.473, 5.597, 17.025], [9.664, 5.82, 18.959], [9.937, 9.311, 18.734], [2.138, 9.239, 21.175], [5.811, 2.307, 17.08], [3.817, 8.022, 17.669], [8.717, 7.737, 19.213], [8.506, 2.344, 17.168], [0.328, 5.66, 17.362], [3.52, 3.718, 19.083], [6.003, 3.954, 19.218], [0.586, 2.394, 17.52], [4.656, 2.076, 18.755], [1.025, 0.489, 21.464], [8.862, 2.239, 22.565], [10.157, 3.994, 22.934], [10.111, 2.246, 20.979], [0.772, 7.501, 19.234], [7.717, 7.488, 22.989], [1.026, 7.489, 21.461], [8.861, 9.238, 22.564], [2.466, 7.487, 22.988], [10.11, 9.248, 20.978], [10.11, 5.748, 20.978], [4.937, 9.261, 18.809], [6.4, 0.932, 14.786], [8.712, 0.434, 18.975], [1.889, 7.397, 17.431], [2.138, 5.737, 21.175], [1.781, 0.705, 17.405], [6.276, 7.489, 21.464], [3.567, 0.244, 18.53], [6.275, 0.488, 21.463], [1.121, 9.274, 17.269], [7.389, 5.738, 21.177], [10.157, 7.494, 22.934], [5.97, 7.372, 19.31], [3.611, 2.238, 22.565], [4.861, 2.244, 20.981], [4.906, 3.993, 22.936], [4.907, 0.49, 22.936], [4.86, 5.747, 20.98], [4.376, 8.116, 14.705], [2.05, 2.391, 11.972], [1.022, 6.887, 13.378], [2.64, 4.159, 14.657], [7.496, 0.403, 17.009], [8.124, 4.346, 15.617], [2.859, 5.753, 18.051], [7.316, 6.008, 11.876], [1.828, 8.882, 14.059], [10.365, 9.646, 14.974], [0.709, 4.068, 19.404], [0.572, 5.616, 15.784], [7.409, 7.191, 18.668], [10.052, 2.67, 15.314], [7.863, 5.96, 17.896], [9.117, 9.458, 16.839], [3.21, 2.196, 17.048], [0.032, 3.214, 13.354]]}, "structure_after_r2SCAN": {"cell_angstrom": [10.5, 10.5, 28.0], "elements": "O Si O Si O O O Si Si Si Si O O O O O O O Si O O O O O O O O Si Si O O O Si Si Si Si O O O O O Si O Si Si O O Si O O O Si Si Si O O Si O O O O O O O O O O Si Si O O Si O O O Hf Hf O O O O Hf Hf O O Hf O O O Hf Hf O Hf O O O O O O Hf Hf Hf O Hf Hf O O O O O O O O O Hf Hf Hf O O O O Hf Hf O O O Hf O O Hf O Hf Hf O Hf O O O O Hf O O O O O O Y Be Y O O Be O Y O Be Be Y O O O O", "tags": "000111001000100001110011001000101100001100001110000111111100111110111110122111221122221221111121112222111211111111122221222222111121212122122222111111111111111111", "positions_angstrom": [[5.39, 8.342, 5.642], [2.246, 3.444, 5.726], [2.34, 6.485, 7.71], [3.611, 9.162, 10.663], [8.988, 5.396, 10.299], [3.597, -0.196, 14.726], [1.194, 2.421, 5.008], [0.856, 8.887, 6.224], [7.756, 4.432, 9.868], [4.861, 2.137, 6.34], [2.404, 6.354, 6.081], [0.125, 1.775, 7.333], [9.279, 9.193, 10.54], [1.341, 10.381, 5.786], [5.27, 7.155, 7.957], [6.27, 3.005, 6.352], [5.158, 4.375, 8.2], [3.463, 3.084, 10.033], [2.639, 1.746, 10.497], [7.322, 6.579, 15.064], [3.773, 2.955, 5.433], [7.704, 4.504, 8.236], [7.761, 9.584, 12.773], [7.813, 5.065, 12.986], [3.962, 6.274, 5.712], [1.108, 8.76, 7.822], [2.479, 8.212, 9.922], [6.443, 4.4, 7.205], [5.823, 9.786, 6.255], [7.312, 9.922, 5.666], [7.45, 0.358, 9.999], [1.628, 7.661, 5.486], [8.284, 5.368, 14.447], [7.195, 1.788, 10.674], [0.986, 2.712, 8.313], [5.941, 8.342, 8.813], [6.418, 5.698, 6.213], [5.719, 9.681, 7.884], [3.348, 0.286, 10.52], [7.563, 7.332, 11.647], [4.353, 1.982, 7.891], [0.433, 1.247, 5.83], [5.031, 0.62, 5.782], [8.786, 10.09, 6.219], [8.605, 8.468, 11.898], [5.055, 8.675, 10.126], [3.677, 8.945, 12.272], [1.553, 7.498, 8.723], [9.752, 8.802, 5.956], [9.444, 0.815, 5.367], [1.853, 4.984, 5.39], [1.195, 3.558, 12.384], [0.003, 5.141, 9.96], [3.374, 8.92, 13.87], [9.888, 8.072, 12.854], [2.159, 4.564, 13.249], [7.504, 0.506, 13.455], [5.83, 2.343, 10.027], [0.121, 3.906, 8.96], [8.699, 10.322, 7.834], [7.52, 8.296, 9.005], [6.541, 5.033, 10.677], [9.926, 5.666, 14.568], [0.494, 6.601, 9.494], [1.436, 1.663, 9.438], [2.088, 3.343, 7.324], [0.816, 4.789, 11.322], [8.324, 9.697, 9.302], [4.746, 3.033, 9.058], [8.268, 2.921, 10.286], [7.175, 1.595, 12.302], [5.295, 6.881, 6.355], [1.508, 3.802, 15.552], [7.706, 0.094, 22.746], [7.377, 8.844, 20.933], [4.668, 5.127, 18.633], [4.566, 1.487, 15.22], [0.79, 0.115, 18.991], [10.146, 0.099, 22.695], [4.849, 8.85, 20.737], [0.912, 0.546, 15.328], [1.928, 3.6, 17.591], [1.015, 3.594, 21.222], [2.455, 3.592, 22.748], [4.896, 7.098, 22.695], [8.851, 5.344, 22.322], [8.679, 3.594, 18.823], [7.705, 3.594, 22.75], [2.128, 1.844, 20.934], [9.684, 1.82, 18.704], [5.612, 7.059, 15.852], [3.982, 3.09, 14.465], [7.296, 3.658, 17.236], [6.012, 0.127, 19.028], [2.456, 0.093, 22.748], [8.816, 0.638, 14.448], [6.184, 8.681, 16.943], [1.681, 6.414, 15.35], [7.378, 1.845, 20.935], [3.6, 5.343, 22.323], [3.601, 8.842, 22.322], [6.265, 3.595, 21.223], [5.462, 5.198, 16.796], [9.663, 5.438, 18.724], [9.95, 8.929, 18.483], [2.128, 8.844, 20.933], [5.814, 1.962, 16.876], [3.85, 7.62, 17.446], [8.724, 7.368, 18.964], [8.507, 1.984, 16.954], [0.341, 5.287, 17.143], [3.525, 3.341, 18.888], [6.003, 3.57, 19.0], [0.601, 2.006, 17.3], [4.652, 1.699, 18.543], [1.014, 0.094, 21.222], [8.851, 1.844, 22.323], [10.146, 3.599, 22.692], [10.1, 1.851, 20.738], [0.782, 7.13, 19.005], [7.706, 7.094, 22.747], [1.015, 7.094, 21.22], [8.851, 8.844, 22.322], [2.455, 7.092, 22.746], [10.099, 8.853, 20.736], [10.099, 5.353, 20.736], [4.95, 8.896, 18.567], [6.314, 0.577, 14.585], [8.721, 0.044, 18.727], [1.912, 7.018, 17.201], [2.128, 5.342, 20.933], [1.797, 0.32, 17.112], [6.265, 7.094, 21.222], [3.585, -0.142, 18.251], [6.264, 0.093, 21.221], [1.127, 8.888, 16.997], [7.378, 5.343, 20.936], [10.146, 7.099, 22.693], [5.984, 6.984, 19.074], [3.6, 1.843, 22.324], [4.85, 1.85, 20.739], [4.895, 3.598, 22.695], [4.896, 0.095, 22.694], [4.849, 5.352, 20.738], [4.358, 7.774, 14.529], [2.018, 2.236, 11.907], [1.01, 6.574, 13.191], [2.679, 3.853, 14.492], [7.516, 0.035, 16.741], [8.147, 4.025, 15.42], [2.846, 5.38, 17.887], [7.262, 5.857, 11.797], [1.8, 8.533, 13.926], [10.314, 9.325, 14.745], [0.698, 3.676, 19.176], [0.623, 5.252, 15.577], [7.417, 6.814, 18.437], [10.058, 2.366, 15.14], [7.86, 5.572, 17.693], [9.114, 9.078, 16.6], [3.204, 1.867, 16.859], [-0.065, 3.036, 13.184]]}, "run_times": ["melt and quench of 2 cells with the learned potential PET-MAD, 64 runs (162 atoms): 2,547 to 5,842 s each on 4 vCPUs (AMD EPYC, Intel Xeon).", "r²SCAN relaxation, 128 runs (162 atoms): 96 to 943 s each on 16 vCPUs (AMD EPYC, Intel Xeon).", "HSE06 single point, 4 runs (162 atoms): 410 to 901 s each on 16 vCPUs (AMD EPYC, Intel Xeon)."]}